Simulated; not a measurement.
{"material": "Pt₃Sn(111) on RuB₂(110) (ruthenium diboride structure)", "family": "metal films on borides", "design": {"metal": "Pt3Sn(111)", "substrate": "RuB2(110)"}, "interface": "Pt₃Sn(111) on RuB₂(110) (ruthenium diboride structure)", "metal_structure": "L1₂", "model": "A clean film on a clean face, at 0 K. It is strained to a common cell with at least six of its atoms to a layer, and never to a smaller one or a multiple of that, even where the two lattices match, so it usually meets the face at many different sites. The work of adhesion is the work to part them, or twice the metal's surface energy if that is less. The contact angle follows from it by the Young–Dupré equation.", "method": "r²SCAN+rVV10 with PAW at 450 eV, in the DFT code. The learned potential PET-MAD searched for the face's reconstruction and the film's placing, and DFT relaxed the lowest that it found, with the ceramic's lower half held and the film's outer layers rigid. There is no dipole correction. Each material's crystal and surface energy, and an insulator's band edges, were calculated once beforehand, and aren't among this design's timed runs.", "check_against_measurements": {"summary": "The work of adhesion was compared with published wetting, mostly read at second hand (Samsonov 1973, Passerone 2006 and 2007, and others). Nearly all is of liquid drops, whose works were divided by 0.78, the median ratio of the liquids' measured tensions to the calculated surface energies. On 18 pairs, changes were 1.21 J/m² off, against 1.36 for predicting none. All 18 were calculated to wet fully, though 13 were measured at over 90°, perhaps on oxidised faces. Each value is then twice the metal's surface energy, whatever the substrate. With one disputed pair, Cu on TiB₂, the method is no better than predicting no change. The height is unchecked. Those pairs are all on TiB₂, ZrB₂ and HfB₂, so the other borides are unchecked, as are films of Sb, Bi and compounds.", "properties": {"work of adhesion": {"bar": "missed, with an error in a change of 1.21 J/m² where at most 0.45 was allowed, and 55% of signs right where 80% were needed", "least_change_taken_as_resolved": "1.3 J/m²"}}}, "warnings": ["The film is perfectly ordered, and none of its elements is let gather at a face. Its contact angle is only formal."], "work_of_adhesion_J_per_m2": 3.38, "work_to_part_J_per_m2": 3.38, "work_to_part_before_sides_relax_J_per_m2": 3.99, "work_to_part_by_PET_MAD_J_per_m2": 2.88, "given_back_as_sides_relax_J_per_m2": {"film": 0.38, "ceramic": 0.24}, "contact_angle_degrees": 12, "metal_surface_energy_J_per_m2": 1.71, "ceramic_surface_energy_mean_of_both_faces_J_per_m2": 2.53, "first_layer_above_highest_ceramic_atom_angstrom": 1.87, "first_layer_to_nearest_ceramic_atom": {"Pt–B": {"least_angstrom": 2.06, "mean_angstrom": 2.19, "film_atoms": 12, "film_atoms_near_the_least": 10, "near_means_within_angstrom": 0.35}, "Pt–Ru": {"least_angstrom": 2.73, "mean_angstrom": 2.92, "film_atoms": 12, "film_atoms_near_the_least": 10, "near_means_within_angstrom": 0.35}, "Sn–B": {"least_angstrom": 2.7, "mean_angstrom": 2.86, "film_atoms": 4, "film_atoms_near_the_least": 4, "near_means_within_angstrom": 0.35}, "Sn–Ru": {"least_angstrom": 2.81, "mean_angstrom": 2.94, "film_atoms": 4, "film_atoms_near_the_least": 4, "near_means_within_angstrom": 0.35}}, "in_the_top_angstrom_of_a_cell_of_the_bare_face": "4 B and 2 Ru", "area_angstrom2": 109.9, "film_principal_strains": [0.0271, -0.0394], "angle_as_laid_between_film_shortest_in_plane_bond_and_face_shortest_repeat_degrees": 28.4, "k_mesh": [5, 2, 1], "crystals": ["RuB₂ is indexed in Pmmn, with a = 2.862 Å, b = 4.634 Å, c = 4.035 Å, as DFT relaxed it. It started from the Crystallography Open Database's entry 1510818, which PET-MAD relaxed first.", "Pt₃Sn is indexed in Pm-3m, with a = 4.010 Å, as DFT relaxed it. It started from the Crystallography Open Database's entry 1523555, which PET-MAD relaxed first."], "structure_relaxed_by_PET_MAD": {"cell_angstrom": [[-5.447, 0.0, 0.0], [0.0, -20.174, 0.0], [0.0, 0.0, 28.228]], "elements": ["B", "B", "B", "B", "B", "B", "B", "B", "B", "B", "Ru", "Ru", "Ru", "Ru", "Ru", "Ru", "Ru", "Ru", "Ru", "Ru", "B", "B", "B", "B", "B", "B", "B", "B", "B", "B", "B", "B", "B", "B", "B", "B", "B", "B", "B", "B", "Ru", "Ru", "Ru", "Ru", "Ru", "Ru", "Ru", "Ru", "Ru", "Ru", "B", "B", "B", "B", "B", "B", "B", "B", "B", "B", "B", "B", "B", "B", "B", "B", "B", "B", "B", "B", "Ru", "Ru", "Ru", "Ru", "Ru", "Ru", "Ru", "Ru", "Ru", "Ru", "B", "B", "B", "B", "B", "B", "B", "B", "B", "B", "B", "B", "B", "B", "B", "B", "B", "B", "B", "B", "Ru", "Ru", "Ru", "Ru", "Ru", "Ru", "Ru", "Ru", "Ru", "Ru", "B", "B", "B", "B", "B", "B", "B", "B", "B", "B", "Pt", "Pt", "Pt", "Pt", "Pt", "Pt", "Pt", "Pt", "Pt", "Pt", "Pt", "Pt", "Sn", "Sn", "Sn", "Sn", "Pt", "Pt", "Pt", "Pt", "Pt", "Pt", "Pt", "Pt", "Pt", "Pt", "Pt", "Pt", "Sn", "Sn", "Sn", "Sn", "Pt", "Pt", "Pt", "Pt", "Pt", "Pt", "Pt", "Pt", "Pt", "Pt", "Pt", "Pt", "Sn", "Sn", "Sn", "Sn", "Pt", "Pt", "Pt", "Pt", "Pt", "Pt", "Pt", "Pt", "Pt", "Pt", "Pt", "Pt", "Sn", "Sn", "Sn", "Sn"], "positions_angstrom": [[-1.672, -14.698, 5.5], [-1.672, -10.663, 5.5], [-1.672, -6.628, 5.5], [-1.672, -2.593, 5.5], [-1.672, -18.732, 5.5], [-4.396, -13.545, 5.5], [-4.396, -9.51, 5.5], [-4.396, -5.475, 5.5], [-4.396, -1.441, 5.5], [-4.396, -17.58, 5.5], [-2.494, -12.718, 5.904], [-2.494, -8.683, 5.904], [-2.494, -4.648, 5.904], [-2.494, -0.614, 5.904], [-2.494, -16.753, 5.904], [-5.218, -15.525, 5.906], [-5.218, -11.49, 5.906], [-5.218, -7.455, 5.906], [-5.218, -3.42, 5.906], [-5.218, -19.56, 5.906], [-0.543, -13.545, 6.182], [-0.543, -9.51, 6.182], [-0.543, -5.476, 6.182], [-0.543, -1.441, 6.182], [-0.543, -17.58, 6.182], [-3.267, -14.697, 6.18], [-3.267, -10.662, 6.18], [-3.267, -6.627, 6.18], [-3.267, -2.593, 6.18], [-3.267, -18.732, 6.18], [-0.165, -14.674, 7.791], [-0.165, -10.639, 7.791], [-0.165, -6.604, 7.791], [-0.165, -2.57, 7.791], [-0.165, -18.709, 7.791], [-2.888, -13.57, 7.791], [-2.888, -9.535, 7.791], [-2.888, -5.5, 7.791], [-2.888, -1.465, 7.791], [-2.888, -17.604, 7.791], [-0.932, -12.714, 8.297], [-0.932, -8.679, 8.297], [-0.932, -4.644, 8.297], [-0.932, -0.609, 8.297], [-0.932, -16.748, 8.297], [-3.655, -15.53, 8.296], [-3.655, -11.495, 8.296], [-3.655, -7.46, 8.296], [-3.655, -3.425, 8.296], [-3.655, -19.565, 8.296], [-4.43, -13.567, 8.753], [-4.43, -9.532, 8.753], [-4.43, -5.498, 8.753], [-4.43, -1.463, 8.753], [-4.43, -17.602, 8.753], [-1.707, -14.676, 8.753], [-1.707, -10.642, 8.753], [-1.707, -6.607, 8.753], [-1.707, -2.572, 8.753], [-1.707, -18.711, 8.753], [-4.097, -14.67, 10.23], [-4.108, -10.639, 10.22], [-4.096, -6.607, 10.23], [-4.08, -2.566, 10.23], [-4.112, -18.706, 10.228], [-1.378, -13.568, 10.23], [-1.387, -9.536, 10.221], [-1.358, -5.507, 10.227], [-1.366, -1.465, 10.232], [-1.385, -17.603, 10.228], [-4.87, -12.716, 10.705], [-4.883, -8.682, 10.689], [-4.866, -4.653, 10.712], [-4.861, -0.61, 10.708], [-4.896, -16.755, 10.709], [-2.157, -15.523, 10.7], [-2.18, -11.489, 10.691], [-2.143, -7.464, 10.705], [-2.132, -3.424, 10.716], [-2.162, -19.562, 10.7], [-2.915, -13.562, 11.211], [-2.935, -9.537, 11.195], [-2.901, -5.511, 11.184], [-2.905, -1.469, 11.217], [-2.936, -17.606, 11.188], [-0.195, -14.676, 11.196], [-0.214, -10.636, 11.172], [-0.19, -6.609, 11.221], [-0.173, -2.564, 11.194], [-0.214, -18.712, 11.209], [-2.568, -14.667, 12.711], [-2.599, -10.631, 12.721], [-2.519, -6.595, 12.729], [-2.526, -2.564, 12.727], [-2.583, -18.704, 12.711], [-5.29, -13.576, 12.69], [-5.305, -9.542, 12.689], [-5.259, -5.519, 12.726], [-5.234, -1.478, 12.712], [-5.335, -17.612, 12.732], [-3.332, -12.697, 13.166], [-3.358, -8.644, 13.084], [-3.292, -4.634, 13.057], [-3.306, -0.607, 13.159], [-3.386, -16.728, 13.066], [-0.608, -15.544, 13.115], [-0.661, -11.523, 13.028], [-0.602, -7.484, 13.165], [-0.556, -3.442, 13.098], [-0.644, -19.601, 13.099], [-1.389, -13.573, 13.607], [-1.432, -9.534, 13.594], [-1.375, -5.436, 13.664], [-1.358, -1.471, 13.6], [-1.497, -17.646, 13.739], [-4.138, -14.667, 13.609], [-4.2, -10.614, 13.668], [-4.096, -6.608, 13.608], [-4.092, -2.635, 13.657], [-4.16, -18.726, 13.596], [-7.018, -19.18, 15.782], [-3.777, -34.413, 15.621], [-6.569, -29.392, 15.603], [-4.247, -23.936, 15.521], [-5.911, -21.739, 15.517], [-1.998, -36.694, 15.455], [-4.871, -31.726, 15.452], [-3.214, -26.594, 15.497], [-4.348, -19.404, 15.523], [-6.504, -34.176, 15.638], [-3.856, -29.21, 15.783], [-6.971, -24.485, 15.518], [-2.988, -21.653, 15.867], [-4.817, -36.936, 15.735], [-2.27, -31.82, 15.796], [-5.754, -26.863, 15.841], [-4.134, -20.905, 18.117], [-6.637, -36.022, 18.031], [-3.97, -31.007, 18.044], [-6.915, -25.939, 18.064], [-2.718, -23.403, 18.031], [-5.276, -18.347, 18.033], [-2.499, -33.474, 18.064], [-5.399, -28.419, 18.097], [-6.842, -20.837, 18.083], [-3.919, -35.938, 18.064], [-6.686, -30.907, 18.103], [-4.183, -25.83, 18.025], [-5.48, -23.382, 18.01], [-2.605, -18.292, 18.073], [-5.244, -33.458, 18.046], [-2.676, -28.413, 18.059], [-6.74, -22.482, 20.413], [-4.016, -37.612, 20.413], [-6.74, -32.569, 20.413], [-4.016, -27.525, 20.413], [-2.654, -19.96, 20.413], [-5.378, -35.09, 20.413], [-2.654, -30.047, 20.413], [-5.378, -25.003, 20.413], [-4.016, -22.482, 20.413], [-6.74, -37.612, 20.413], [-4.016, -32.569, 20.413], [-6.74, -27.525, 20.413], [-5.378, -19.96, 20.413], [-2.655, -35.09, 20.413], [-5.378, -30.047, 20.413], [-2.655, -25.003, 20.413], [-6.74, -19.119, 22.728], [-4.016, -34.25, 22.728], [-6.74, -29.206, 22.728], [-4.016, -24.163, 22.728], [-5.378, -21.641, 22.728], [-2.654, -36.772, 22.728], [-5.378, -31.728, 22.728], [-2.654, -26.684, 22.728], [-4.016, -19.119, 22.728], [-6.74, -34.25, 22.728], [-4.016, -29.206, 22.728], [-6.74, -24.163, 22.728], [-2.654, -21.641, 22.728], [-5.378, -36.772, 22.728], [-2.654, -31.728, 22.728], [-5.378, -26.684, 22.728]]}, "structure_relaxed_by_DFT": {"cell_angstrom": [[-5.447, 0.0, 0.0], [0.0, -20.174, 0.0], [0.0, 0.0, 28.228]], "elements": ["B", "B", "B", "B", "B", "B", "B", "B", "B", "B", "Ru", "Ru", "Ru", "Ru", "Ru", "Ru", "Ru", "Ru", "Ru", "Ru", "B", "B", "B", "B", "B", "B", "B", "B", "B", "B", "B", "B", "B", "B", "B", "B", "B", "B", "B", "B", "Ru", "Ru", "Ru", "Ru", "Ru", "Ru", "Ru", "Ru", "Ru", "Ru", "B", "B", "B", "B", "B", "B", "B", "B", "B", "B", "B", "B", "B", "B", "B", "B", "B", "B", "B", "B", "Ru", "Ru", "Ru", "Ru", "Ru", "Ru", "Ru", "Ru", "Ru", "Ru", "B", "B", "B", "B", "B", "B", "B", "B", "B", "B", "B", "B", "B", "B", "B", "B", "B", "B", "B", "B", "Ru", "Ru", "Ru", "Ru", "Ru", "Ru", "Ru", "Ru", "Ru", "Ru", "B", "B", "B", "B", "B", "B", "B", "B", "B", "B", "Pt", "Pt", "Pt", "Pt", "Pt", "Pt", "Pt", "Pt", "Pt", "Pt", "Pt", "Pt", "Sn", "Sn", "Sn", "Sn", "Pt", "Pt", "Pt", "Pt", "Pt", "Pt", "Pt", "Pt", "Pt", "Pt", "Pt", "Pt", "Sn", "Sn", "Sn", "Sn", "Pt", "Pt", "Pt", "Pt", "Pt", "Pt", "Pt", "Pt", "Pt", "Pt", "Pt", "Pt", "Sn", "Sn", "Sn", "Sn", "Pt", "Pt", "Pt", "Pt", "Pt", "Pt", "Pt", "Pt", "Pt", "Pt", "Pt", "Pt", "Sn", "Sn", "Sn", "Sn"], "positions_angstrom": [[-1.672, -14.698, 5.5], [-1.672, -10.663, 5.5], [-1.672, -6.628, 5.5], [-1.672, -2.593, 5.5], [-1.672, -18.732, 5.5], [-4.396, -13.545, 5.5], [-4.396, -9.51, 5.5], [-4.396, -5.475, 5.5], [-4.396, -1.441, 5.5], [-4.396, -17.58, 5.5], [-2.494, -12.718, 5.904], [-2.494, -8.683, 5.904], [-2.494, -4.648, 5.904], [-2.494, -0.614, 5.904], [-2.494, -16.753, 5.904], [-5.218, -15.525, 5.906], [-5.218, -11.49, 5.906], [-5.218, -7.455, 5.906], [-5.218, -3.42, 5.906], [-5.218, -19.56, 5.906], [-0.543, -13.545, 6.182], [-0.543, -9.51, 6.182], [-0.543, -5.476, 6.182], [-0.543, -1.441, 6.182], [-0.543, -17.58, 6.182], [-3.267, -14.697, 6.18], [-3.267, -10.662, 6.18], [-3.267, -6.627, 6.18], [-3.267, -2.593, 6.18], [-3.267, -18.732, 6.18], [-0.165, -14.674, 7.791], [-0.165, -10.639, 7.791], [-0.165, -6.604, 7.791], [-0.165, -2.57, 7.791], [-0.165, -18.709, 7.791], [-2.888, -13.57, 7.791], [-2.888, -9.535, 7.791], [-2.888, -5.5, 7.791], [-2.888, -1.465, 7.791], [-2.888, -17.604, 7.791], [-0.932, -12.714, 8.297], [-0.932, -8.679, 8.297], [-0.932, -4.644, 8.297], [-0.932, -0.609, 8.297], [-0.932, -16.748, 8.297], [-3.655, -15.53, 8.296], [-3.655, -11.495, 8.296], [-3.655, -7.46, 8.296], [-3.655, -3.425, 8.296], [-3.655, -19.565, 8.296], [-4.43, -13.567, 8.753], [-4.43, -9.532, 8.753], [-4.43, -5.498, 8.753], [-4.43, -1.463, 8.753], [-4.43, -17.602, 8.753], [-1.707, -14.676, 8.753], [-1.707, -10.642, 8.753], [-1.707, -6.607, 8.753], [-1.707, -2.572, 8.753], [-1.707, -18.711, 8.753], [-4.101, -14.673, 10.228], [-4.103, -10.634, 10.221], [-4.093, -6.605, 10.229], [-4.076, -2.565, 10.226], [-4.103, -18.698, 10.228], [-1.382, -13.573, 10.23], [-1.382, -9.544, 10.224], [-1.356, -5.515, 10.224], [-1.361, -1.465, 10.232], [-1.383, -17.612, 10.228], [-4.878, -12.718, 10.702], [-4.881, -8.684, 10.697], [-4.868, -4.655, 10.711], [-4.851, -0.602, 10.705], [-4.889, -16.752, 10.724], [-2.164, -15.528, 10.7], [-2.173, -11.489, 10.709], [-2.136, -7.472, 10.711], [-2.128, -3.425, 10.709], [-2.163, -19.562, 10.71], [-2.916, -13.564, 11.201], [-2.922, -9.535, 11.206], [-2.892, -5.515, 11.176], [-2.895, -1.469, 11.216], [-2.925, -17.605, 11.199], [-0.198, -14.681, 11.192], [-0.202, -10.64, 11.175], [-0.18, -6.615, 11.217], [-0.164, -2.56, 11.182], [-0.198, -18.709, 11.205], [-2.564, -14.668, 12.711], [-2.586, -10.638, 12.731], [-2.505, -6.592, 12.736], [-2.513, -2.557, 12.726], [-2.553, -18.715, 12.72], [-5.296, -13.586, 12.686], [-5.284, -9.539, 12.697], [-5.239, -5.526, 12.722], [-5.224, -1.482, 12.72], [-5.323, -17.611, 12.747], [-3.344, -12.701, 13.115], [-3.346, -8.643, 13.087], [-3.278, -4.624, 13.012], [-3.297, -0.596, 13.151], [-3.35, -16.728, 13.071], [-0.61, -15.555, 13.089], [-0.632, -11.531, 13.02], [-0.587, -7.49, 13.143], [-0.544, -3.462, 13.051], [-0.615, -19.609, 13.049], [-1.386, -13.581, 13.628], [-1.42, -9.544, 13.601], [-1.364, -5.433, 13.657], [-1.32, -1.486, 13.635], [-1.468, -17.681, 13.772], [-4.133, -14.667, 13.615], [-4.183, -10.62, 13.66], [-4.062, -6.596, 13.644], [-4.086, -2.631, 13.648], [-4.136, -18.721, 13.598], [-6.951, -19.127, 15.74], [-3.814, -34.388, 15.621], [-6.539, -29.409, 15.611], [-4.256, -23.915, 15.493], [-5.892, -21.678, 15.587], [-2.019, -36.656, 15.483], [-4.886, -31.689, 15.476], [-3.253, -26.558, 15.575], [-4.279, -19.388, 15.546], [-6.558, -34.133, 15.674], [-3.831, -29.192, 15.783], [-6.984, -24.467, 15.511], [-2.963, -21.665, 15.864], [-4.812, -36.914, 15.713], [-2.294, -31.792, 15.787], [-5.8, -26.852, 15.826], [-4.138, -20.91, 18.098], [-6.627, -35.981, 18.046], [-4.023, -30.978, 18.051], [-6.933, -25.931, 18.061], [-2.671, -23.384, 18.06], [-5.209, -18.322, 18.041], [-2.549, -33.453, 18.093], [-5.408, -28.403, 18.1], [-6.842, -20.762, 18.13], [-3.909, -35.928, 18.053], [-6.739, -30.871, 18.101], [-4.202, -25.779, 18.081], [-5.46, -23.35, 17.973], [-2.545, -18.242, 18.034], [-5.28, -33.432, 18.065], [-2.698, -28.379, 18.071], [-6.752, -22.458, 20.416], [-4.028, -37.588, 20.416], [-6.752, -32.545, 20.416], [-4.028, -27.501, 20.416], [-2.667, -19.936, 20.416], [-5.39, -35.066, 20.416], [-2.667, -30.023, 20.416], [-5.39, -24.98, 20.416], [-4.028, -22.458, 20.416], [-6.752, -37.588, 20.416], [-4.028, -32.545, 20.416], [-6.752, -27.501, 20.416], [-5.39, -19.936, 20.416], [-2.667, -35.066, 20.416], [-5.39, -30.023, 20.416], [-2.667, -24.98, 20.416], [-6.752, -19.096, 22.73], [-4.028, -34.226, 22.73], [-6.752, -29.182, 22.73], [-4.028, -24.139, 22.73], [-5.39, -21.617, 22.73], [-2.667, -36.748, 22.73], [-5.39, -31.704, 22.73], [-2.667, -26.661, 22.73], [-4.028, -19.096, 22.73], [-6.752, -34.226, 22.73], [-4.028, -29.182, 22.73], [-6.752, -24.139, 22.73], [-2.667, -21.617, 22.73], [-5.39, -36.748, 22.73], [-2.667, -31.704, 22.73], [-5.39, -26.661, 22.73]]}, "notes_on_the_results": {"warnings": ["The ceramic's top, from which the height is taken, is at its highest B, and 0.28 Å above the bare face's. Of the atoms in its outer 1 Å, 10 of 20 B have risen by 0.11 to 0.28 Å and 2 of 20 B have sunk by 0.11 to 0.12 Å. The rest have kept their heights within 0.1 Å."]}, "run_times": ["search of a film's placings with PET-MAD (184 atoms): 206 s on 16 vCPUs (Intel Xeon).", "r²SCAN+rVV10 relaxation of a slab, 5 runs (64 to 184 atoms): 144 to 1,543 s each on 16 vCPUs (AMD EPYC, Intel Xeon)."]}